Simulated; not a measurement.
{"formula": "TlFeCl3", "space_group": "C2/c", "property": "magnetic ground state among collinear orders", "method": {"name": "r²SCAN+U+rVV10 (U = 2.5 eV on Fe)", "program": "dft", "known_error": "On oxides and halides with a U in our tests, it told rightly whether a magnet has a net moment or is an antiferromagnet in 158 of 184, missed measured ordered moments by 0.3 μB on average, and gave an order to 10 of 11 that really have none. Its competing phases and elements may have used any of our builds. Put on one zero, their energies agreed within 0.13 meV per atom in nine of ten, but about one magnetic run in fifty ended in another state."}, "notes": ["The moments are spins alone, and a site's is that within a sphere whose radius is about 0.4 of its atom's shortest bond.", "A label such as Cl2 counts that element's sites, in the structure's order.", "The values with spin–orbit coupling rest on a further run, with no atom moved and the spins started along c. All the others leave it out.", "In our tests on five chlorides and bromides, the gap in r²SCAN with a U was up to 1.5 eV too narrow.", "With a U, an order of the d orbitals can distort a crystal far more than it really does."], "caution": "Some of these results are doubtful; see the notes after them.", "values": {"magnetic_order": "antiferromagnetic", "kind_of_order_is_decided_in_this_method": true, "net_moment_μB_per_formula_unit": 0.0, "site_moments_μB": {"Fe": [3.58, -3.58], "Cl2": [0.07, -0.07, 0.01, -0.01], "Cl1": [0.05, -0.05, 0.0]}, "with_spin_orbit": {"sizes_of_spin_moments_μB": {"Fe": 3.58}}, "without_it_on_the_same_k_points": {"sizes_of_spin_moments_μB": {"Fe": 3.58}}, "list_of_orders": [{"order": "the ground state's order (spins opposed in half of the Fe–Fe pairs at 2.99 Å, none at 6.83 Å and all at 6.92 Å)", "energy_meV_per_magnetic_atom": -1.7}, {"order": "spins opposed in half of the Fe–Fe pairs at 2.99 Å, all at 6.83 Å and half at 6.92 Å", "energy_meV_per_magnetic_atom": -1.7}, {"order": "spins opposed in none of the Fe–Fe pairs at 2.99 Å, all at 6.83 Å and half at 6.92 Å", "energy_meV_per_magnetic_atom": -1.6}, {"order": "spins opposed in all of the Fe–Fe pairs at 2.99 Å, none at 6.83 Å and all at 6.92 Å", "energy_meV_per_magnetic_atom": -1.4}, {"order": "parallel spins", "energy_meV_per_magnetic_atom": 0}]}, "structure": {"cell": {"a": 6.829, "b": 12.014, "c": 5.996, "beta": 95.43}, "sites": [["Tl", "4e", 0, 0.3254, 0.25], ["Fe", "4a", 0, 0, 0], ["Cl", "4e", 0, 0.8334, 0.25], ["Cl", "8f", 0.2492, 0.4196, 0.71]], "relaxed_in": "r²SCAN+U+rVV10 (U = 2.5 eV on Fe)", "starting_structure": "a calculated one, made by putting other elements into a structure from the Materials Project or the Crystallography Open Database and relaxing it with the learned potential PET-OMat"}, "ground_state": {"method": "r²SCAN+U+rVV10", "program": "dft", "energy_above_hull_meV_per_atom": 19}, "notes_on_the_results": {"notes": ["By their coarse meshes of k-points, the list's energies can be several meV off.", "The crystal's relaxation began in space group P6_3/mmc with 10 atoms in the primitive cell, and didn't keep that symmetry.", "The crystal lies 19 meV per atom above another structure of this formula, one built by analogy with a form of TlMnCl₃, in space group Pnma.", "Spins are opposed in half of the Fe–Fe pairs at 3.00 Å.", "This is the lowest state found from ten collinear starts. The list's distances and energies, per Fe, are from rougher runs with fewer k-points, on the structure relaxed from parallel spins. With the two compared states relaxed and with the full k-points, this state lies 1.9 meV per Fe below parallel spins. The list leaves out further states, from −1.3 up.", "The electrons with a U may settle in several states, and this is the lowest that a search found in this cell. The orbitals with a U have less symmetry than the starting structure, and the atoms were free to follow. A run that starts from free atoms' orbitals, with high parallel spins, ends instead in another insulating state. That lies 6 meV per atom above the lowest state that a search of the orbitals finds, with both on a starting guess that a learned potential had relaxed and DFT hadn't."]}}